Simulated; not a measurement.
{"formula": "K2TlYO4", "space_group": "P2/m", "property": "Bader charges", "method": {"name": "r²SCAN, with Bader's analysis of the density", "program": "our DFT code", "known_error": "In our tests on over 100 crystals, our DFT code's and VASP's mean charges of an element differed by 0.01 e in the median, and by about 0.3 e at most, in perchlorates, where our DFT code's match a calculation with all the electrons."}, "notes": ["Sites are numbered by element in the order of the structure's list, and are given only where an element's atoms differ by 0.05 e or more.", "A Bader charge is not an oxidation state: in a salt it's usually smaller, and in an alloy it also counts how the atoms share the space.", "Our own script averages the atoms' charges, and gives any maximum of the density on a bond between two like atoms of a non-metal or metalloid to those atoms.", "The values leave out spin–orbit coupling.", "The remaining notes are on the crystal's structure and ground state.", "The gap in r²SCAN is typically 20 to 30% too narrow, by our tests."], "structure": {"cell": {"a": 5.946, "b": 3.448, "c": 6.526, "beta": 108.31}, "sites": [["K", "1a", 0, 0, 0], ["K", "1e", 0.5, 0.5, 0], ["Tl", "1f", 0, 0.5, 0.5], ["Y", "1g", 0.5, 0, 0.5], ["O", "2m", 0.2329, 0, 0.694], ["O", "2n", 0.2787, 0.5, 0.3064]], "relaxed_in": "r²SCAN", "starting_structure": "a calculated one from the Alexandria database"}, "values": {"mean_charges_e": {"K": 0.82, "Tl": 1.47, "Y": 2.2, "O": -1.32}, "charges_of_unlike_sites_e": {"O1": -1.26, "O2": -1.39}, "mean_basin_volumes_Å3": {"K": 18.1, "Tl": 16.8, "Y": 12.6, "O": 15.3}}, "ground_state": {"method": "r²SCAN", "program": "our DFT code", "energy_above_hull_meV_per_atom": 21, "magnetic_order": "none"}, "run_times": {"this_property": ["Our DFT code, r²SCAN single point with Bader charges (8 atoms, 300 k-points): 23 s on 4 vCPUs (Intel Xeon)."]}}